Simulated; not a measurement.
{"material": "GaN with Sc on 25% of the cation sites, with the dopants in quasi-random arrangement 3, stress-free", "series": ["GaN with 12 Sc on cation sites, in a cell of 48 formula units, stress-free: the dopants' arrangement changes", "GaN with n Sc on cation sites, in a cell of 48 formula units, with the dopants in quasi-random arrangement 3, stress-free: the number n changes"], "method": "Plane-wave PAW DFT in our DFT code, with static nuclei, in a neutral periodic cell of 48 formula units, Ga36Sc12N48. Structures were searched with the learned potential PET-MAD, which also proposed the steps, and relaxed on r²SCAN+rVV10's forces at the k-point (¼, ¼, ¼). Values in r²SCAN, PBEsol and LDA are each relaxed again in that functional, on its own lattice, and HSE06's are single points on the r²SCAN+rVV10 structures. Energies, gaps and charges are taken on four k-points that include Γ, after a search for lower electronic states, which also tries spin in the main method, and in the others if the gap is narrow. A gap is between the last filled and the first empty level there, a defect's included. The smooth cutoff is centred at 570 eV, or 510 eV in HSE06. The cell's size and c/a are free, and it keeps its hexagonal shape. The cations are in one fixed quasi-random arrangement. Coordinations are Hoppe's effective ones, with their weighted bond lengths. The dopants' and vacancies' sites aren't searched again in the reversed state, so it can differ in energy. Uniform reversal is a climbing elastic band on which the columns of atoms along c are held in step. The atoms are otherwise free. A barrier is its top over the starting state. That top wasn't tested for a second unstable direction, so a lower way may lie beside it. The polarisation is half the charge that a reversal moves along c, by Berry phases. Those phases, and the images' and the reversed state's energies, are at (¼, ¼, ¼). The steepest slope is the field along c at which the band's own path would run downhill throughout. Nothing is relaxed in a field, so it only estimates the intrinsic coercive field. Real films switch by nuclei and moving walls, at lower fields. The free path holds no atoms, and its barrier depends on the cell's size. It was searched with PET-MAD, on which its way between the saddles rests. The other methods have only the saddle that is highest in the main one.", "known_errors": ["The checks against measurements give mean differences, for r²SCAN+rVV10 unless another method is named. Our marks were set beforehand. A value's is in brackets, and changes between compositions or stresses have to be within 50% of their size, with 80% going the right way.", "The polarisation, against the remanent one of AlScN, AlBN, AlYN, AlGdN, GaScN and ZnMgO films: 7% off on 15 values (mark 10%); the changes are 37% off; 6 of 6 go the right way. This met our marks.", "The steepest slope of a uniform reversal's energy against its polarisation, in stress-free cells, against alloy films' coercive fields: 4.0 times as large on 9 values (mark 50%). This missed our marks. In clamped AlScN it's 6 times. Films switch by nuclei and moving walls.", "That slope's relative changes, against those of coercive fields: the changes are 39% off; 12 of 14 go the right way. This met our marks.", "Barriers have no measured values. Other dopants weren't checked, nor the effects of vacancies.", "VASP's r²SCAN+rVV10 differs by 1% on 6 barriers (of 228 meV per formula unit on average).", "In undoped crystals, on 24 barriers (of 409 meV per formula unit on average), the differences from the RPA are 3% for r²SCAN+rVV10, 4% for r²SCAN, 8% for PBEsol, 4% for LDA and 2% for HSE06.", "The free path is searched twice, the second time harder, and the lower sound one is kept. ", "Our DFT code warns that the Berry phases' mesh is coarse, but 2×2×4 k-points changed 7 polarisations by 0.2% at most.", "Another quasi-random arrangement of the dopants changed 12 uniform barriers by 4% on average, and 19 meV per formula unit at most."], "starting_state": {"r²SCAN+rVV10": {"a_A": 3.266, "c_A": 5.198, "c_over_a": 1.591, "mean_u": 0.383, "least_and_most_buckling_of_a_column_A": [0.49, 0.66], "volume_per_cation_site_A3": 24.01, "by_element": {"Ga": {"coordination": 4.0, "bond_A": 1.957, "bader_charge_e": 1.65}, "Sc": {"coordination": 4.0, "bond_A": 2.068, "bader_charge_e": 1.89}, "N": {"coordination": 3.9, "bond_A": 1.979, "bader_charge_e": -1.71}}}, "gap_eV": {"r²SCAN+rVV10": 2.74, "HSE06": 3.57}}, "uniform_reversal": {"by the layered hexagonal structure": {"motion": "Each buckled layer flattens, and buckles the other way.", "barrier_meV_per_formula_unit": {"r²SCAN+rVV10": 264.7, "r²SCAN": 275.4, "PBEsol": 246.2, "LDA": 249.9, "HSE06": 272.8}, "polarisation_uC_per_cm2": {"r²SCAN+rVV10": 121.8, "r²SCAN": 121.6, "PBEsol": 122.0, "LDA": 124.2}, "steepest_slope_as_a_field_there_and_back_MV_per_cm": {"r²SCAN+rVV10": [25.0, 24.8], "r²SCAN": [25.9, 25.7], "PBEsol": [23.2, 23.1], "LDA": [23.7, 23.6]}, "reversed_state's_energy_meV_per_formula_unit": {"r²SCAN+rVV10": 2.1, "r²SCAN": 2.0, "PBEsol": 1.6, "LDA": 1.9}, "r²SCAN+rVV10": {"anions'_mean_travel_against_the_cations_A": 1.218, "effective_charge_of_an_anion_over_that_travel_e": -3.0, "images": {"charge_switched_uC_per_cm2": [0.0, 6.6, 16.6, 30.9, 52.5, 83.7, 122.1, 160.3, 191.4, 212.9, 227.3, 237.1, 243.7], "energy_meV_per_formula_unit": [0.0, 11.0, 44.6, 97.9, 166.2, 234.2, 264.6, 234.4, 167.2, 99.4, 46.4, 13.1, 2.1], "largest_force_left_eV_per_A": 0.05}}, "top": {"r²SCAN+rVV10": {"a_A": 3.417, "c_A": 4.564, "c_over_a": 1.336, "mean_u": 0.5003, "least_and_most_buckling_of_a_column_A": [-0.01, 0.0], "volume_per_cation_site_A3": 23.07, "by_element": {"Ga": {"coordination": 3.9, "bond_A": 1.987, "bader_charge_e": 1.68}, "Sc": {"coordination": 4.6, "bond_A": 2.115, "bader_charge_e": 1.9}, "N": {"coordination": 4.1, "bond_A": 2.016, "bader_charge_e": -1.74}}}, "gap_eV": {"r²SCAN+rVV10": 2.03, "HSE06": 2.8}}}}, "lowest_free_path_found": {"search": "PET-MAD relaxed 10 paths, towards 1 reversed state. The one that was kept, by its r²SCAN+rVV10 top, began as the route by the layered hexagonal structure, taken by single columns. It has 20 high summits in PET-MAD, of which r²SCAN+rVV10 refined 1.", "barrier_meV_per_formula_unit": {"r²SCAN+rVV10": 93.8, "r²SCAN": 88.3, "PBEsol": 87.8, "LDA": 94.4, "HSE06": 85.2}, "r²SCAN+rVV10": {"barrier_eV_per_cell": 4.5, "barrier_over_the_lowest_uniform_one": 0.35, "columns_at_the_top": {"under a fifth of the way": 7, "on their way": 1, "over four fifths of the way": 16}}, "top": {"r²SCAN+rVV10": {"a_A": 3.278, "c_A": 5.279, "c_over_a": 1.611, "mean_u": 0.5421, "least_and_most_buckling_of_a_column_A": [-0.69, 0.67], "volume_per_cation_site_A3": 24.56, "by_element": {"Ga": {"coordination": 3.9, "bond_A": 1.952, "bader_charge_e": 1.65}, "Sc": {"coordination": 4.0, "bond_A": 2.07, "bader_charge_e": 1.9}, "N": {"coordination": 3.9, "bond_A": 1.975, "bader_charge_e": -1.71}}}, "gap_eV": {"r²SCAN+rVV10": 2.47, "HSE06": 3.29}}}, "changes": {"from": "GaN with Sc on 25% of the cation sites, stress-free", "the barrier to uniform reversal by the layered hexagonal structure, in meV per formula unit": {"r²SCAN+rVV10": -3.5, "r²SCAN": -3.4, "PBEsol": -2.1, "LDA": -2.2, "HSE06": -3.3, "methods_agree_on_the_sign": "yes"}, "the barrier on the lowest free path found, in meV per formula unit": {"r²SCAN+rVV10": -1.6, "r²SCAN": -2.4, "PBEsol": -0.9, "LDA": 0.0, "HSE06": -2.9, "methods_agree_on_the_sign": "too close to tell"}, "the polarisation that reverses by the layered hexagonal structure, in μC/cm²": {"r²SCAN+rVV10": 0.4, "r²SCAN": 0.5, "PBEsol": 0.5, "LDA": 0.5, "methods_agree_on_the_sign": "yes"}}, "r²SCAN+rVV10_structure_at_the_top_by_the_layered_hexagonal_structure": {"cell_A": [[10.25, 0.0, 0.0], [0.0, 11.835, 0.0], [0.0, 0.0, 9.128]], "fractional_positions": {"Ga": "0.0026 0.0025 0.9690; 0.1650 0.2473 0.9653; 0.0019 0.1643 0.2220; 0.1689 0.4034 0.2220; 0.9991 0.0028 0.4713; 0.1657 0.2507 0.4770; 0.0002 0.1662 0.7204; 0.1647 0.4145 0.7200; 0.0017 0.4932 0.9711; 0.0034 0.4958 0.4704; 0.1637 0.7470 0.4658; 0.9995 0.6626 0.7190; 0.1666 0.9180 0.7183; 0.3315 0.0083 0.9695; 0.4968 0.2516 0.9695; 0.3347 0.1716 0.2227; 0.4950 0.4173 0.2197; 0.4997 0.2560 0.4737; 0.3338 0.1699 0.7205; 0.4977 0.4167 0.7219; 0.3263 0.4911 0.9688; 0.5038 0.9198 0.2219; 0.3290 0.4947 0.4725; 0.3309 0.6624 0.7192; 0.5005 0.9208 0.7203; 0.8375 0.2502 0.9717; 0.6722 0.0080 0.4750; 0.8369 0.2495 0.4724; 0.6675 0.1716 0.7220; 0.8341 0.4158 0.7200; 0.8388 0.7499 0.9690; 0.6634 0.6707 0.2200; 0.8301 0.9173 0.2206; 0.6647 0.4964 0.4722; 0.6686 0.6657 0.7214; 0.8376 0.9184 0.7206", "Sc": "0.1652 0.7498 0.9632; 0.9983 0.6609 0.2187; 0.1663 0.9223 0.2198; 0.3370 0.0060 0.4747; 0.4988 0.7529 0.9670; 0.3315 0.6575 0.2213; 0.5002 0.7501 0.4747; 0.6702 0.0017 0.9648; 0.6656 0.1688 0.2237; 0.8352 0.4150 0.2255; 0.6645 0.4999 0.9676; 0.8331 0.7525 0.4744", "N": "0.9890 0.0035 0.2221; 0.1663 0.2416 0.2185; 0.0030 0.1676 0.4770; 0.1647 0.4123 0.4775; 0.0028 0.0005 0.7187; 0.1661 0.2488 0.7241; 0.9989 0.1659 0.9656; 0.1635 0.4113 0.9648; 0.0135 0.4886 0.2236; 0.1655 0.7508 0.2105; 0.0051 0.6598 0.4684; 0.1603 0.9119 0.4683; 0.9990 0.4983 0.7182; 0.1658 0.7496 0.7207; 0.9938 0.6569 0.9703; 0.1690 0.9276 0.9708; 0.3453 0.0084 0.2259; 0.4924 0.2568 0.2225; 0.3338 0.1796 0.4763; 0.4995 0.4186 0.4772; 0.3319 0.0023 0.7180; 0.5010 0.2505 0.7208; 0.3328 0.1701 0.9668; 0.4882 0.4126 0.9648; 0.3281 0.4841 0.2256; 0.5022 0.7560 0.2213; 0.3243 0.6608 0.4680; 0.5142 0.9243 0.4786; 0.3305 0.4985 0.7158; 0.4972 0.7497 0.7205; 0.3327 0.6527 0.9730; 0.4898 0.9258 0.9638; 0.6675 0.9958 0.2169; 0.8443 0.2449 0.2259; 0.6666 0.1725 0.4728; 0.8329 0.4160 0.4723; 0.6701 0.0041 0.7233; 0.8345 0.2507 0.7181; 0.6674 0.1777 0.9727; 0.8398 0.4119 0.9731; 0.6552 0.5057 0.2179; 0.8254 0.7538 0.2244; 0.6666 0.6564 0.4761; 0.8337 0.9286 0.4757; 0.6673 0.4986 0.7226; 0.8360 0.7502 0.7189; 0.6762 0.6742 0.9654; 0.8469 0.9121 0.9658"}}, "run_times": ["one route's r²SCAN+rVV10 relaxations and elastic bands in our DFT code, with starts and steps from PET-MAD (96 atoms): 718 s on 8 vCPUs (AMD EPYC).", "a search for paths with PET-MAD, and its r²SCAN+rVV10 saddles in our DFT code, 2 runs (96 atoms): 5,424 to 11,027 s each on 8 vCPUs (Intel Xeon).", "r²SCAN+rVV10 single points in our DFT code, with a search for lower electronic states and Bader charges (96 atoms): 1,460 s on 8 vCPUs (Intel Xeon).", "the phases, bands and saddle relaxed again in r²SCAN, in our DFT code, with steps from PET-MAD (96 atoms): 458 s on 8 vCPUs (Intel Xeon).", "r²SCAN single points in our DFT code, with a search for lower electronic states (96 atoms): 925 s on 8 vCPUs (Intel Xeon).", "the phases, bands and saddle relaxed again in PBEsol, in our DFT code, with steps from PET-MAD (96 atoms): 549 s on 8 vCPUs (Intel Xeon).", "PBEsol single points in our DFT code, with a search for lower electronic states (96 atoms): 113 s on 8 vCPUs (Intel Xeon).", "the phases, bands and saddle relaxed again in LDA, in our DFT code, with steps from PET-MAD (96 atoms): 1,414 s on 8 vCPUs (Intel Xeon).", "LDA single points in our DFT code, with a search for lower electronic states (96 atoms): 89 s on 8 vCPUs (AMD EPYC).", "HSE06 single points in our DFT code, with a search for lower electronic states (96 atoms): 1,464 s on 16 vCPUs (Intel Xeon).", "r²SCAN+rVV10 single points in our DFT code, with a search for lower electronic states and Berry phases (96 atoms): 1,720 s on 8 vCPUs (Intel Xeon).", "r²SCAN single points in our DFT code, with a search for lower electronic states and Berry phases (96 atoms): 812 s on 8 vCPUs (Intel Xeon).", "PBEsol single points in our DFT code, with a search for lower electronic states and Berry phases (96 atoms): 139 s on 8 vCPUs (AMD EPYC).", "LDA single points in our DFT code, with a search for lower electronic states and Berry phases (96 atoms): 258 s on 8 vCPUs (Intel Xeon)."]}